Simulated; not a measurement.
{"defect": "a dangling bond on N, backed by two Si", "passivant": "O in place of the N", "place": "0.4 Å into the amorphous Si₃N₄ from interface 1, Si₃N₄ under SiO₂", "stack": "SiO₂ on Si₃N₄", "series": ["one dangling bond's passivants (at H83, a dangling bond on N, backed by two Si) in a stack of SiO₂ on Si₃N₄, by the passivant", "O in place of the N on the dangling bonds in a stack of SiO₂ on Si₃N₄"], "model": "The clean cell has 264 atoms and is 11.3 × 11.3 Å in the plane. It repeats 14 Å of amorphous Si₃N₄ and 12 Å of amorphous SiO₂, with no vacuum. The two glasses are one small, fully bonded network, of about 2.8 g/cm³ in the nitride and 2.3 in the oxide. 7% of the nitride's atoms are H, which its band edges and permittivity leave out. The cell is one of 48 networks that were annealed by switching bonds under a model of springs, with 11 H atoms on chosen sorts of site. The learned potential PET-MAD relaxed the lowest, and r²SCAN chose among eight for a low energy, a clean gap and a usual density. The cell was aged until 47 anneals and pushes with PET-MAD proposed nothing that r²SCAN put 0.01 eV lower. r²SCAN then relaxed its atoms and its period. A real interface has many local structures, and this is only one.", "method": "Plane-wave PAW DFT in our DFT code, with waves that fade out about a cutoff of 510 eV and end at 561, the one k-point (¼, ¼, ¼) and 0.01 eV of Gaussian smearing. The meta-GGA r²SCAN and the screened hybrid HSE06 each relaxed all the atoms, at a fixed lattice. The learned potential PET-MAD, which knows no charge, relaxed 11 starts of the bare defect and 15 with the passivant, and proposed their forms. Rough neutral single points, and then the relaxed states' orbitals, suggested which charges could be stable with the Fermi level between about -1.6 and 5.1 eV on HSE06's scale below. No charge past ±4 was tried, nor past ±2 in a cell that differs from the clean one only by an O atom or an added H. r²SCAN relaxed the likeliest forms, and any that were built by rule, with the charge +3, +2, +1, 0 or −1 when bare and +1 or 0 with the passivant. HSE06 relaxed the lowest of them, and further starts. Each charge's lowest state was then solved again with a free spin and a search for lower electronic states. A charge counts only if it stays at the defect, and its periodic images are removed by this study's own solution of Komsa and Pasquarello's model for layered dielectrics. The single points are only of the charges that HSE06 holds. So small a cell can't show a shallow level. A layer's band edges are calculated apart, in the same functional on a k-mesh, and lined up by the potential at its inner atoms. They are the bulk material's, and lack a thin layer's confinement, though a monolayer's are those of the lone sheet. A crystal's have r²SCAN's shift from spin–orbit coupling, which nothing else has, and a glass's lie in the tails of its bands. No energy has vibrations or temperature.", "known_errors": "Against 10 measured activation energies of H₂'s reaction with dangling bonds and of the H's loss, with zero-point terms, HSE06 was 0.35 eV off on average (16% of their size). That missed our marks, but beat predicting no change between like cases. The others' mean misses were: HISS 0.36 eV (17%), r²SCAN 0.39 eV (18%). At the Si and Ge of a channel, its barriers counted from H₂ in the gas were on average 0.33 eV too low (21%), and its energies to free an H atom 0.48 eV too high (18%). Some of the measured barriers count from H₂ dissolved in the oxide, which could move that first error by 0.1 eV (6%) either way. Those are all in Si, SiGe, SiC or SiO₂, and no other material's, passivant's or step's energy was checked. r²SCAN's anharmonic X–H stretches were on average 2.6% from 12 measured ones, some of them on free surfaces. That failed our check, as it did no better between like cases than predicting no change. Against 10 measured levels of dangling bonds at Si and SiC under SiO₂, HSE06 was 0.58 eV off on average (28% of the gap). That failed our check, as it did no better between like cases than predicting no change. On Si its +1/0 levels were on average 0.31 eV too low (28%), and its 0/−1 levels 0.13 eV too high (12%). On SiC those of a C adatom over a second-layer C, which may not be the measured centre, were 2.01 eV too high (62%). Against 46 measured levels of main-group defects in bulk crystals, placed in the middle of such stacks' channels, HSE06 gave a value for 43, and was 0.13 eV off on average (7% of the gap). That missed our marks, but beat predicting no change between like cases. Against 24 measured levels of transition metals placed likewise, HSE06 was 0.18 eV off on average (13% of the gap). That passed our check. Against 9 measured levels in insulators, which are less surely assigned, HSE06 gave a value for 7, and was 0.54 eV off on average (8% of the insulator's calculated gap), mostly too low. That missed our marks, but beat predicting no change between like cases. Against 36 measured valence offsets at insulators, HSE06 was 0.73 eV off on average (36% of their size), mostly too low. That missed our marks, but beat predicting no change between like cases. HSE06's isotropic hyperfine couplings were a median of 22% from 9 measured ones. That missed our marks, but beat predicting no change between like cases. This stack's HSE06 barrier for holes from amorphous Si₃N₄ into amorphous SiO₂, as a mean over its interfaces, is 0.28 eV (11%) under one laboratory's measurement. At the nitride's K centre (a dangling bond on Si with three N behind it), HSE06 had the neutral's spin on that Si, as measured, at 6 of 6 sites, and the measured negative U at 2 of 6 sites (with no value at 1). The mean of its two levels was 1.22 eV too low (27% of the gap). This is no independent check. A 4×4 k-mesh moved r²SCAN's formation energies of seven defects by up to 0.03 eV (about 1%) in a stack on Si that is 12 Å wide, and a Si vacancy's by 0.18 eV (about 5%) in one of 11 Å. The search for forms had one round unless the method says two, and it can miss a lower one, above all in a glass. After one round, a harder search put some charge over 0.1 eV lower in r²SCAN in 18 of 70 random defects, by 0.55 eV on average (19% of those formation energies) and up to 1.3. After two, a third round did so in 8 of 50 others, by 0.47 eV on average (23% of those formation energies) and up to 1.0. A state with fewer than two unpaired electrons had our DFT code's light search for lower electronic states, and its standard one lowered none of 180 such states. In 139 defects, VASP's r²SCAN levels on the same structures differed by 0.02 eV on average (0.8% of the first layer's HSE06 gap). In 73 cases drawn at random, a wider search from another seed found a passivated form over 0.1 eV lower in r²SCAN for 21, by up to 3.44 eV (74% of its binding energy). In 69 cases, VASP's r²SCAN binding energy on the same structures differed by 0.03 eV on average (0.5%).", "notes": ["Bare: A level within about 1 eV of an edge of amorphous Si₃N₄ may be that of a carrier which the glass traps by itself, beside the defect.", "With the passivant: None of the other charges that were tried gave HSE06 a deep level in that range. This cell can't show a shallow level."], "conventions": "Edges, levels and orbitals count from each functional's own valence edge of amorphous Si₃N₄, where that layer comes nearest to the bare defect. A built-in field makes that edge vary with depth, which moves any energy that changes the charge. A binding energy is what it takes to remove the passivant, and a reaction energy is negative where passivation gives energy off. An energy at an edge or at mid-gap has the Fermi level there in amorphous Si₃N₄, and each defect in its lowest held charge. Atoms keep their numbers in the clean stack, added ones follow those, and z runs across the layers. Each near atom is at its periodic image nearest the defect, so a bond may cross the cell's edge. An IAO charge is an atom's charge in our DFT code's intrinsic atomic orbitals.", "band_edges_eV": {"HSE06": {"amorphous Si₃N₄": {"valence": 0.0, "conduction": 4.44}, "amorphous SiO₂": {"valence": -2.42, "conduction": 5.05}}, "HISS": {"amorphous Si₃N₄": {"valence": 0.0, "conduction": 5.27}, "amorphous SiO₂": {"valence": -2.64, "conduction": 5.9}}, "TASK": {"amorphous Si₃N₄": {"valence": 0.0, "conduction": 4.51}, "amorphous SiO₂": {"valence": -2.35, "conduction": 6.15}}, "r²SCAN": {"amorphous Si₃N₄": {"valence": 0.0, "conduction": 3.55}, "amorphous SiO₂": {"valence": -2.19, "conduction": 4.17}}}, "reaction_energy_at_mid-gap_eV": {"exchanging atoms with O₂ molecules and N₂ molecules": {"HSE06": -3.79, "HISS": -4.06, "r²SCAN": -3.61}}, "effect on the gap of amorphous Si₃N₄": {"bare, it has a deep level in the gap; with the passivant, it is neutral across the gap": ["HSE06", "HISS", "r²SCAN"]}, "lowest_held_charges_as_the_Fermi_level_rises_through_that_gap": {"bare": {"HSE06": ["0", "−1"], "HISS": ["0", "−1"], "TASK": ["0", "−1"], "r²SCAN": ["0", "−1"]}, "passivated": {"HSE06": ["0"], "HISS": ["0"], "r²SCAN": ["0"]}}, "charge_transition_levels_eV": {"bare": {"0/−1": {"HSE06": 0.77, "HISS": 1.33, "TASK": 0.32, "r²SCAN": 0.25}}, "passivated": "No deep level was found."}, "agreement_of_the_functionals": {"all_give_the_reaction_with_the_elements_one_sign": true, "all_give_one_effect_on_the_gap": true}, "bare_at_mid-gap_in_HSE06": [{"charge": "−1", "net_spin_moment_mu_B": 0, "atoms": [{"atom": "N82", "bonds_angstrom": {"Si110": 1.67, "Si94": 1.679, "Si125": 1.96}, "bond_angles_degrees": [83.6, 117.8, 140.9], "iao_charge": -1.15, "iao_charge_in_the_clean_stack": -1.03}], "new_bonds_angstrom": {"N82–Si125": 1.96}, "largest_move_of_a_host_atom_angstrom": {"within 5 Å": 0.51, "beyond": 0.19}, "included_correction_for_periodic_images_eV": 0.16}], "passivated_in_HSE06": [{"charge": "0", "net_spin_moment_mu_B": 0, "atoms": [{"atom": "O265", "bonds_angstrom": {"Si94": 1.63, "Si110": 1.635}, "bond_angles_degrees": [145.0], "iao_charge": -0.9}], "new_bonds_angstrom": {"Si94–O265": 1.63, "Si110–O265": 1.63}, "largest_move_of_a_host_atom_angstrom": {"within 5 Å": 0.13, "beyond": 0.07}, "included_correction_for_periodic_images_eV": 0.0, "near_atoms_angstrom": {"O265": [0.0, 0.0, 0.0], "Si94": [0.41, -0.49, -1.5], "Si110": [-1.12, -0.11, 1.19], "O209": [-2.12, -1.29, 0.62], "H95": [-0.75, -0.96, -2.28], "O251": [-0.36, -0.3, 2.59], "N45": [-1.95, 1.39, 1.34], "N33": [1.6, -1.76, -1.42], "N28": [1.34, 0.67, -2.36], "Si125": [-2.11, 1.92, -0.29], "O196": [-2.49, 0.71, -1.36], "N42": [-0.84, 2.71, -1.06], "O229": [2.57, -1.12, 1.24], "Si109": [2.9, -1.4, -0.33], "Si128": [2.91, 1.19, -1.79], "O220": [3.3, 1.41, 1.41], "N72": [3.79, -0.01, -0.88]}}], "charges_tried_and_not_held_with_the_passivant": {"HSE06": {"+1": "the charge or a change of bonds went elsewhere in the stack"}, "r²SCAN": {"+1": "a hole lay in the stack's own filled states, wholly or in part"}}, "run_times": ["r²SCAN relaxation in our DFT code, 9 runs (263 to 264 atoms): 37 to 1,018 s each on 16 vCPUs (AMD EPYC, AMD EPYC 9755, Intel Xeon, Intel Xeon 6975P-C, Intel Xeon Platinum 8259CL, Intel Xeon Platinum 8488C).", "search of the defect's forms with the learned potential PET-MAD, 2 runs (263 atoms): 235 to 263 s each on 16 vCPUs (AMD EPYC).", "r²SCAN single point with a search for lower states in our DFT code, 3 runs (263 to 264 atoms): 89 to 1,705 s each on 16 vCPUs (AMD EPYC, Intel Xeon).", "r²SCAN rough single points on the proposed forms in our DFT code, 2 runs (263 atoms): 82 to 184 s each on 16 vCPUs (AMD EPYC, Intel Xeon).", "HSE06 relaxation in our DFT code (264 atoms): 22 s on one H200.", "HSE06 single point with a search for lower states in our DFT code (264 atoms): 29 s on one H200.", "HSE06 relaxation in our DFT code, 5 runs (263 atoms): 366 to 4,909 s each on 16 vCPUs (AMD EPYC, Intel Xeon, Intel Xeon 6975P-C, Intel Xeon Platinum 8488C).", "HSE06 single point with a search for lower states in our DFT code, 3 runs (263 atoms): 597 to 2,694 s each on 32 vCPUs (AMD EPYC 9755, Intel Xeon).", "HISS single point with a search for lower states in our DFT code, 2 runs (263 atoms): 939 to 1,860 s each on 32 vCPUs (AMD EPYC 9755, Intel Xeon).", "HISS single point with a search for lower states in our DFT code (264 atoms): 62 s on one H200.", "TASK single point with a search for lower states in our DFT code, 3 runs (263 to 264 atoms): 92 to 302 s each on 16 vCPUs (AMD EPYC, Intel Xeon).", "r²SCAN relaxation in our DFT code, 3 runs (263 atoms): 9 to 18 s each on one H100.", "r²SCAN single point with a search for lower states in our DFT code (263 atoms): 11 s on one H100.", "HSE06 relaxation in our DFT code, 2 runs (263 atoms): 14 to 32 s each on one H100.", "HSE06 single point with a search for lower states in our DFT code (263 atoms): 35 s on one H100.", "HISS single point with a search for lower states in our DFT code (263 atoms): 48 s on one H100."]}